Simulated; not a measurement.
{"formula": "Cs3CeCu2Br9", "space_group": "P-3m1", "property": "magnetic ground state among collinear orders", "method": {"name": "r²SCAN+rVV10", "program": "dft", "known_error": "On compounds of Ce, Yb and the actinides in our tests, it told rightly whether a magnet has a net moment or is an antiferromagnet in 29 of 41, and gave moments to 30 of 43 that have no magnetic order. Its competing phases and elements may have used any of our builds. Put on one zero, their energies agreed within 0.13 meV per atom in nine of ten, but about one magnetic run in fifty ended in another state."}, "notes": ["The moments are spins alone, and a site's is that within a sphere whose radius is about 0.4 of its atom's shortest bond.", "A label such as Br1 counts that element's sites, in the structure's order.", "r²SCAN leaves the 4f electron of trivalent Ce at the Fermi level, which can make an insulator a metal. A partly filled 4f shell has several states in r²SCAN, and a calculation can end in one that is up to 0.1 eV per atom above the lowest. r²SCAN binds monovalent Cu in halides too weakly against divalent Cu and the metal, by 0.3 to 0.5 eV for each Cu atom in our tests against measurement. So it makes the real CuCl, CuBr and CuI unstable, and halides with less Cu too stable.", "Without a U, r²SCAN+rVV10 can turn an insulating oxide or halide with moments into a metal.", "r²SCAN+rVV10 can give a metal moments that are too large, or that the real one lacks, and can choose the wrong order.", "The moment on Ce is the spin alone, without the orbital moment, which opposes the spin and is usually larger."], "caution": "Some of these results are doubtful; see the notes after them.", "values": {"magnetic_order": "ferromagnetic", "kind_of_order_is_decided_in_this_method": true, "net_moment_μB_per_formula_unit": 1.55, "magnetisation_T": 0.038, "site_moments_μB": {"Ce": 0.83, "Cu": 0.25, "Br1": 0.05}, "spin_polarisation_at_fermi_level_percent": -1, "list_of_orders": [{"order": "parallel spins", "energy_meV_per_magnetic_atom": 0}, {"order": "spins opposed in 1/3 of the Cu–Cu pairs at 5.06 Å, 1/3 of the Ce–Cu pairs at 5.62 Å and 2/3 at 7.41 Å", "energy_meV_per_magnetic_atom": 33}, {"order": "spins opposed in 1/3 of the Cu–Cu pairs at 5.06 Å, 1/3 of the Ce–Cu pairs at 5.62 Å and 1/3 at 7.41 Å", "energy_meV_per_magnetic_atom": 34}]}, "structure": {"cell": {"a": 7.638, "c": 9.43}, "sites": [["Cs", "1a", 0, 0, 0], ["Cs", "2d", "1/3", "2/3", 0.3201], ["Ce", "1b", 0, 0, 0.5], ["Cu", "2d", "1/3", "2/3", 0.8688], ["Br", "3e", 0.5, 0, 0], ["Br", "6i", 0.1747, 0.8253, 0.6758]], "relaxed_in": "r²SCAN+rVV10", "starting_structure": "a calculated one from the Alexandria database"}, "ground_state": {"method": "r²SCAN+rVV10", "program": "dft", "energy_above_hull_meV_per_atom": 22}, "notes_on_the_results": {"notes": ["By their coarse meshes of k-points, the list's energies can be several meV off.", "The polarisation is averaged over about 0.1 eV, and is negative since it favours the minority spin.", "The crystal's relaxation moved far from the starting structure.", "The pairs of Cu spins that Br bridges at over 140° are Cu–Br–Cu at 5.06 Å (180°).", "This is the lowest state found from 13 collinear starts. The list's distances and energies, per Ce, are from rougher runs with fewer k-points, on the structure relaxed from parallel spins. With the two compared states relaxed and with the full k-points, the best other state lies 10.8 meV per Ce higher. The list leaves out further states, from +36 up.", "The best other state, which lay at +33 meV per Ce in the rougher runs, has relaxed into a structure that differs from the ground state's by a strain of up to 4.0% and shifts of up to 0.12 Å. A start with parallel spins that is relaxed from there reaches no clearly lower form.", "The ground state's Fermi level lies about 0.1 eV below a gap of about 0.8 eV, with 1 hole between them for every 15 atoms. The majority spin has a gap of 0.94 eV, with the Fermi level within 0.05 eV of its lower edge."]}}